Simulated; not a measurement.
{"subject": "Diffusion of one Mo adatom on Al(110)", "series": ["Adatoms on Al(110), in which the adatom changes", "Mo adatoms on metals' fcc (110) faces, in which the substrate's metal changes"], "substrate": "The cell has Al₈₄ and one adatom, in 11.28 × 11.97 Å at 90°, and is 24.0 Å high. It was cut from the fcc crystal (a = 3.990 Å in r²SCAN+rVV10), with close-packed rows along x, and its lowest 36 atoms are held. The clean slab was relaxed in each semilocal method, also from one random shake, which found nothing lower by over 0.02 eV. No other reconstruction was tried, whatever the real face does.", "method": {"r²SCAN+rVV10": "Plane-wave PAW in the DFT code, with a cutoff of 450 eV (the middle of a smooth one), 3 × 3 k-points centred on Γ, Gaussian smearing of 0.15 eV extrapolated to zero, and a dipole correction. Spin is collinear, with a free moment. Each site and saddle is converged to 0.03 eV/Å on DFT's own forces, and each saddle's DFT curvature along its path is negative or nearly zero, unless a doubt says otherwise. Forces had an SCF tolerance of 1e-6 eV an atom, which is looser than the default. Each energy had the default, and the program's search for lower electronic states.", "PBEsol": "Converged in the same way at its own lattice constant (+0.6%), with a cutoff of 420 eV. r²SCAN+rVV10's points didn't give its barriers, so it had a search of its own, from those paths.", "RPBE": "Converged in the same way at its own lattice constant (+1.9%), with a cutoff of 420 eV. r²SCAN+rVV10's points didn't give its barriers, so it had a search of its own, from those paths.", "search": "The learned potential PET-MAD-S v1.6.0, corrected to this case's 23 r²SCAN+rVV10 points, proposed the structures. From 7 unlike places it found 1 site and traced 4 paths between sites, and 2 exchanges with one surface atom, of which DFT followed the lowest if it came within about 0.6 eV of the hops. Every energy here is DFT's, but which sites a saddle joins, and the stability of each point in other directions, rest on that corrected potential.", "left_out": "The energies have no zero-point or thermal part, and no spin–orbit coupling. The cell is neutral, and the surface has no defects but those named."}, "known_errors": ["Against 87 measured barriers on flat faces, mostly of metals, r²SCAN+rVV10's median error is 26% (0.08 eV), more often too high than too low, which misses our mark of 20%. Between cases that share an adatom or a substrate and differ by over 0.1 eV, it has the right order in 169 of 186 pairs, with a mean error of 47% of the mean difference. The measurements have errors too, and those of different laboratories sometimes differ severalfold. On the 67 that all three have, the median errors are 25% in r²SCAN+rVV10, 26% in PBEsol and 19% in RPBE.", "Against 26 measured adsorption energies of metal atoms, nearly all on metals, r²SCAN+rVV10's median error is 26% (0.53 eV; always guessing the measured median gives 15%), and it binds too strongly in 21. That misses our mark of 10%.", "A harder search from other starts, begun on another potential, was made for 24 random cases of this sort. It changed none of 31 barriers by over 0.03 eV, and 2 more had a value in only one of the searches. Rearranged structures are only met by chance, and it met one over 0.1 eV below the usual search's lowest in 1 of those cases. In one its lowest site was 1.6 eV (20%) higher.", "In 15 random cases on flat metals, two more layers with a finer k-mesh and more vacuum changed barriers by a mean of 0.01 eV (2% of their mean size) and at most 0.03 eV, and adsorption energies by a mean of 0.04 eV (1% or less of their mean size) and at most 0.14 eV. In 1 case the larger cell gave no barrier. In one more the two cells' lowest sites were unlike structures, 2.8 eV apart.", "In 11 random cases on flat metals, a wider cell changed barriers by a mean of 0.01 eV (3% of their mean size) and at most 0.07 eV, and adsorption energies by a mean of 0.04 eV (1% of their mean size) and at most 0.11 eV. In one more the two cells' lowest sites were unlike structures, 1.1 eV apart."], "meanings": "An adsorption energy is from the clean slab and the free atom, and is negative where the atom binds. A barrier for hopping is the highest saddle on the lowest route that was found from the adatom's lowest site to a copy of it, less that site's energy. A structure counts as rearranged, and not as a site, if an atom of the slab has left its place, or if the adatom lies over 2 Å below where it would touch the slab from above (by covalent radii). In an exchange the adatom takes a surface atom's place, and that atom becomes the adatom. Its barrier also counts from the lowest site.", "doubts": ["Some of these results are doubtful; see the notes after them."], "energies_eV": {"barrier for hopping, in any other direction": {"r²SCAN+rVV10": 2.197, "PBEsol": 2.264, "RPBE": 1.792}, "barrier for exchange with a surface atom": {"r²SCAN+rVV10": 0.135, "PBEsol": 0.105, "RPBE": 0.124}, "adsorption energy": {"r²SCAN+rVV10": -4.307, "PBEsol": -5.509, "RPBE": -4.309}, "energy after an exchange, from the adatom's lowest site": {"r²SCAN+rVV10": -1.28}, "adsorption energy in the rearranged structure": {"r²SCAN+rVV10": -5.587}}, "not_found": ["The barrier for hopping in the easiest direction isn't given in r²SCAN+rVV10, as r²SCAN+rVV10's lowest route runs below the site from which it starts, by a DFT point on its path, so the atom may be trapped on the way. That route's top lies 0.14 eV above the site.", "The barrier for hopping in the easiest direction isn't given in PBEsol, as PBEsol's lowest route runs below the site from which it starts, by a DFT point on its path, so the atom may be trapped on the way. That route's top lies 0.39 eV above the site.", "The barrier for hopping in the easiest direction isn't given in RPBE, as RPBE's lowest route runs below the site from which it starts, by a DFT point on its path, so the atom may be trapped on the way. That route's top lies 0.31 eV above the site."], "agreement_between_methods": ["The adsorption energy spans 1.202 eV among these 3 methods, or 26% of their mean size.", "They agree on the sign of each energy that more than one of them gives."], "rates_per_second": {"about": "At 25, 100, 250 and 400 °C, for crossing one copy of that saddle from the site that its barrier counts from, by transition-state theory with no tunnelling or recrossing. Every method takes r²SCAN+rVV10's prefactors, which treat the adatom alone, on a held slab, as a quantum harmonic oscillator. The prefactors haven't been checked against measurements, and an error of 0.1 eV in a barrier changes a rate 49-fold at 25 °C and 5.6-fold at 400 °C.", "hopping, in any other direction": {"prefactor": "5.0e12, 4.9e12, 4.9e12, 4.9e12 (from vibrations of 4.0, 5.3 and 5.7 THz at the site, and 4.5 and 5.5 THz across the saddle)", "r²SCAN+rVV10": "3.6e-25, 1.1e-17, 3.4e-9, 1.7e-4", "PBEsol": "2.7e-26, 1.3e-18, 7.6e-10, 5.5e-5", "RPBE": "2.6e-18, 3.1e-12, 2.7e-5, 1.9e-1", "fastest_over_slowest": "9.5e7, 2.4e6, 3.5e4, 3.4e3"}, "exchange with a surface atom": {"prefactor": "5.0e12, 4.9e12, 4.9e12, 4.9e12 (assumed to be that for hopping in any other direction, so these rates may be tenfold off or more)", "note": "The barrier is under 3 kT from 250 °C in r²SCAN+rVV10, PBEsol and RPBE. The motion is then no longer by separate hops, and the rate is only a scale.", "r²SCAN+rVV10": "2.6e10, 7.4e10, 2.5e11, 4.8e11", "PBEsol": "8.4e10, 1.9e11, 4.8e11, 8.0e11", "RPBE": "4.0e10, 1.0e11, 3.1e11, 5.8e11", "fastest_over_slowest": "3.2, 2.5, 1.9, 1.7"}}, "routes_in_r²SCAN+rVV10": {"barrier for hopping, in any other direction": "The route runs across the close-packed rows. On the corrected potential the route has 1 move, of 4.0 Å, and advances by (0.0, -4.0) Å.", "barrier for exchange with a surface atom": "On the corrected potential the Al atom that is pushed out ends 4.4 Å from where the adatom was, across the close-packed rows."}, "sites_and_saddles_in_r²SCAN+rVV10": {"lowest site": {"place": "0.6 Å from a hollow of the trough", "nearest_neighbours_A": "1 Al at 2.47, 2 Al at 2.52, 1 Al at 2.66, 1 Al at 2.67, 1 Al at 2.73", "height_over_the_clean_slab's_outermost_atom_A": 0.82, "most_displaced_atom_of_the_slab": "Al, by 0.35 Å", "adatom's_Bader_charge_e": -2.61, "adatom's_Hirshfeld_moment_muB": 0.74, "cell's_moment_muB": 0.7, "change_in_the_work_function_eV": 0.01, "atoms_around_the_adatom_A": "Mo 0.00 0.00 0.00; Al -0.67 0.00 -2.38; Al 0.88 2.26 -0.67; Al 0.88 -2.27 -0.67; Al -1.95 1.68 -0.69; Al -1.95 -1.68 -0.69; Al 2.05 0.00 -1.80"}, "saddle of the hop in the easiest direction, whose barrier isn't given": {"energy_over_the_lowest_site_eV": 0.135, "nearest_neighbours_A": "1 Al at 2.46, 1 Al at 2.55, 1 Al at 2.57, 1 Al at 2.61, 1 Al at 2.65, 1 Al at 2.78", "height_over_the_clean_slab's_outermost_atom_A": 0.57, "most_displaced_atom_of_the_slab": "Al, by 0.90 Å", "adatom's_Hirshfeld_moment_muB": 0.51, "cell's_moment_muB": 0.47, "change_in_the_work_function_eV": 0.07, "adatom's_rough_share_of_the_motion_along_the_path": 0.29, "atoms_around_the_adatom_A": "Mo 0.00 0.00 0.00; Al -0.95 0.29 -2.24; Al 0.65 2.42 -0.45; Al 0.55 -2.51 -0.18; Al 1.85 0.31 -1.82; Al -2.14 -1.47 -0.55; Al -2.09 1.79 -0.39; Al 3.22 -1.69 -0.54; Al 0.50 -1.77 -3.28; Al 0.51 2.39 -3.38; Al 3.43 2.34 -0.55"}, "saddle of the hop in another direction": {"energy_over_the_lowest_site_eV": 2.197, "nearest_neighbours_A": "2 Al at 2.44, 1 Al at 2.77, 1 Al at 2.78", "height_over_the_clean_slab's_outermost_atom_A": 1.68, "most_displaced_atom_of_the_slab": "Al, by 0.81 Å", "adatom's_Hirshfeld_moment_muB": 2.63, "cell's_moment_muB": 2.37, "change_in_the_work_function_eV": -0.35, "adatom's_rough_share_of_the_motion_along_the_path": 0.65, "atoms_around_the_adatom_A": "Mo 0.00 0.00 0.00; Al 1.96 0.00 -1.45; Al -1.96 0.00 -1.45; Al 0.00 1.64 -2.24; Al 0.00 -1.64 -2.24; Al 1.37 0.00 -4.31; Al -1.37 0.00 -4.31; Al 1.42 3.96 -1.69; Al -1.42 3.96 -1.69; Al 1.42 -3.96 -1.69; Al -1.42 -3.96 -1.69"}, "end of the exchange": {"energy_over_the_lowest_site_eV": -1.28, "nearest_neighbours_A": "1 Al at 2.59, 1 Al at 2.62, 1 Al at 2.63, 2 Al at 2.64, 1 Al at 2.68, 2 Al at 2.75", "height_over_the_clean_slab's_outermost_atom_A": -0.19, "most_displaced_atom_of_the_slab": "Al, by 2.61 Å, with its neighbours 1 Mo at 2.63, 1 Al at 2.69, 1 Al at 2.70, 1 Al at 2.75 Å", "place": "in the place of the atom that it pushed out", "adatom's_Hirshfeld_moment_muB": 0.0, "change_in_the_work_function_eV": 0.15, "atoms_around_the_adatom_A": "Mo 0.00 0.00 0.00; Al -0.03 0.08 -2.59; Al -1.43 -1.91 -1.07; Al 1.11 -1.90 1.45; Al 1.37 2.02 -1.02; Al 1.35 -1.90 -1.25; Al -1.42 2.03 -1.04; Al -2.74 0.05 0.25; Al 2.74 0.00 0.22; Al 2.81 0.09 -2.61; Al -2.87 0.08 -2.59; Al -0.13 -3.97 0.28; Al -0.04 4.07 0.23"}}, "in_the_other_searches": {"PBEsol": {"lowest site": {"place": "0.7 Å from a hollow of the trough", "nearest_neighbours_A": "1 Al at 2.46, 2 Al at 2.52, 2 Al at 2.65, 1 Al at 2.66", "size_of_the_adatom's_moment_muB": 0.0}, "saddle of the easiest hop": {"place": "a hollow of the trough", "nearest_neighbours_A": "1 Al at 2.46, 4 Al at 2.57", "size_of_the_adatom's_moment_muB": 0.0}}, "RPBE": {"lowest site": {"place": "0.7 Å from a hollow of the trough", "nearest_neighbours_A": "1 Al at 2.49, 2 Al at 2.55, 2 Al at 2.68, 1 Al at 2.70", "size_of_the_adatom's_moment_muB": 0.0}, "saddle of the easiest hop": {"place": "a hollow of the trough", "nearest_neighbours_A": "1 Al at 2.53, 4 Al at 2.63", "size_of_the_adatom's_moment_muB": 1.45}}}, "clean_surface": {"work_function_eV": {"r²SCAN+rVV10": 4.03, "PBEsol": 4.01, "RPBE": 3.91}}, "free_atom": {"moment_muB": {"r²SCAN+rVV10": 6.0, "PBEsol": 6.0, "RPBE": 6.0}}, "notes_on_the_results": {"doubts": ["The search met a structure in which the atom has gone beneath the surface, or displaced or reacted with its atoms, and which is 1.28 eV lower in r²SCAN+rVV10, 1.19 eV lower in PBEsol and 1.07 eV lower in RPBE. So any barriers are those of a metastable adatom. In r²SCAN+rVV10 that structure is the exchange's end.", "The separate search in RPBE gave a lower barrier for hopping in any other direction. Its saddle isn't quite r²SCAN+rVV10's, so the difference may be a missed path's, and not the functional's."]}, "run_times": ["r²SCAN+rVV10 relaxation of a bulk metal in the DFT code (1 atoms): 7 s on 8 vCPUs (AMD EPYC).", "r²SCAN+rVV10 relaxation of a clean slab (84 atoms): 137 s on 16 vCPUs (AMD EPYC).", "search for sites and paths on the learned potential PET-MAD-S v1.6.0 (85 atoms): 853 s on 8 vCPUs (AMD EPYC).", "r²SCAN+rVV10 single points that steer the search in the DFT code, 5 runs (85 atoms): 144 to 238 s each on 16 vCPUs (AMD EPYC).", "search for sites and paths on the learned potential PET-MAD-S v1.6.0, corrected to the DFT points so far, 11 runs (85 atoms): 233 to 1,780 s each on 8 vCPUs (AMD EPYC, Intel Xeon).", "r²SCAN+rVV10 points that settle a minimum, and its search for lower states, in the DFT code, 2 runs (85 atoms): 329 to 351 s each on 16 vCPUs (AMD EPYC).", "r²SCAN+rVV10 points that settle a saddle, and its search for lower states, in the DFT code, 3 runs (85 atoms): 332 to 568 s each on 16 vCPUs (AMD EPYC, Intel Xeon).", "r²SCAN+rVV10 single point of a clean slab, with the search for lower states, in the DFT code (84 atoms): 140 s on 16 vCPUs (AMD EPYC).", "r²SCAN+rVV10 states of a free atom in the DFT code (1 atoms): 25 s on 8 vCPUs (AMD EPYC).", "r²SCAN+rVV10 single points for the adatom's vibrations in the DFT code, 2 runs (85 atoms): 415 to 477 s each on 16 vCPUs (Intel Xeon).", "PBEsol relaxation of a bulk metal in the DFT code (1 atoms): 5 s on 8 vCPUs (AMD EPYC).", "PBEsol relaxation of a clean slab, 2 runs (84 atoms): 12 to 55 s each on 16 vCPUs (AMD EPYC).", "PBEsol single point of a clean slab, with the search for lower states, in the DFT code (84 atoms): 99 s on 16 vCPUs (AMD EPYC).", "PBEsol states of a free atom in the DFT code (1 atoms): 10 s on 8 vCPUs (AMD EPYC).", "PBEsol points that settle a minimum, and its search for lower states, in the DFT code, 2 runs (85 atoms): 119 to 122 s each on 16 vCPUs (AMD EPYC).", "PBEsol points that settle a saddle, and its search for lower states, in the DFT code, 4 runs (85 atoms): 132 to 422 s each on 16 vCPUs (AMD EPYC, Intel Xeon).", "PBEsol single points that steer the search in the DFT code, 4 runs (85 atoms): 29 to 66 s each on 16 vCPUs (AMD EPYC).", "RPBE relaxation of a bulk metal in the DFT code (1 atoms): 6 s on 8 vCPUs (AMD EPYC).", "RPBE relaxation of a clean slab, 2 runs (84 atoms): 13 to 66 s each on 16 vCPUs (AMD EPYC).", "RPBE single point of a clean slab, with the search for lower states, in the DFT code (84 atoms): 122 s on 16 vCPUs (AMD EPYC).", "RPBE states of a free atom in the DFT code (1 atoms): 9 s on 8 vCPUs (AMD EPYC).", "RPBE points that settle a minimum, and its search for lower states, in the DFT code, 2 runs (85 atoms): 126 to 197 s each on 16 vCPUs (AMD EPYC, Intel Xeon).", "RPBE points that settle a saddle, and its search for lower states, in the DFT code, 4 runs (85 atoms): 156 to 385 s each on 16 vCPUs (AMD EPYC, Intel Xeon).", "RPBE single points that steer the search in the DFT code, 3 runs (85 atoms): 44 to 113 s each on 16 vCPUs (AMD EPYC, Intel Xeon)."]}